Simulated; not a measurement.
{"material": "amorphous SiO₂/largely crystalline HfO₂ with an oxide layer of 75% V and 25% Dy", "family": "dipole layers between amorphous silica and largely crystalline hafnia", "design": {"dopant": "V", "codopant": "Dy", "share": 25}, "added_cations_1e14_per_cm2": {"Dy": 1.81, "V": 5.44}, "method": "Learned potentials made this structure. NEP89 quenched the two films, and PET-MAD relaxed them, and then, with every mass set to 25 u, melted the middle of the stack at 5000 K, held it at 3200 K for 4.5 ps, cooled it to 1400 K in 9 ps and then to 100 K, and relaxed it. r²SCAN in our DFT code at 500 eV (PAW, Γ point, dipole correction) then relaxed it for up to 12 steps, towards 0.12 eV/Å. Atoms tagged 0 stayed where the potentials put them, and those tagged 2 moved as one body. The undoped stacks' and crystalline oxides' values were calculated beforehand in our DFT code, with the same PAW files. A threshold shift is the vacuum step of a blank, which is the same stack with a layer of HfO₂, less this stack's. The learned potential is poor for open 4f shells, so it melted Y in place of Dy, and only the DFT relaxation tells the two apart. There Dy is trivalent, with its 4f electrons held in the core, so their levels are left out of the gap.", "check_against_measurements": "This method missed its check: for six elements, differences between mean shifts were 0.32 V off, where 0.25 was allowed and predicting no change gives 0.44. That supports a large change's direction, and not its size. The other quantities are unchecked. Measured with Dy alone, in other stacks: about −0.25 V from a 1 nm cap, of which an unknown share reached the interface (Van Elshocht et al., Journal of Vacuum Science and Technology B 27, 209, 2009). No measured shift was compared for V.", "limits": "There is no silicon channel, gate metal or fixed charge, and the layer was put at the interface by hand. The potentials have no explicit long-range electrostatics. PET-MAD's energies favour large dipoles more than r²SCAN's do, so it probably exaggerates differences between layers. The slab's free faces can set its gap. The melt's height is fixed by an assumed volume for each oxide, which the added thickness mostly repeats.", "note": "This is one small glass. Its step scatters from glass to glass by 0.6 to 1.2 V, depending on the layer, so only the mean of many is a prediction. A state's shares are as our DFT code divides it among the atoms, and another division would give other shares.", "caution": "Some of these results are doubtful; see the notes after them.", "zero_of_the_shifts": "The blank only adds HfO₂ to HfO₂, which should shift nothing, yet its vacuum step lies 0.26 ± 0.05 V from that of the stack with no layer, for an unknown cause. So the zero of these shifts is unsure by about that much, and those from the blank were mostly more negative than the measured ones. This layer's mean shift is negative from the blank and positive from the stack with no layer, so the calculation doesn't show which way it moves a threshold.", "threshold_shift_of_all_cells_V": {"mean": -0.246, "standard_error": 0.07, "cells": 124, "mean_from_the_stack_with_no_layer": 0.017}, "r2SCAN": {"vacuum_step_hafnia_less_silica_eV": -2.285, "slab_gap_eV": 2.048, "highest_filled_state_shares": {"O": 0.95, "Si": 0.02, "Hf": 0.0, "V": 0.02, "Dy": 0.01}, "lowest_empty_state_shares": {"O": 0.22, "Si": 0.0, "Hf": 0.02, "V": 0.76, "Dy": 0.01}, "threshold_shift_V": 0.692, "largest_force_left_eV_per_angstrom": 0.075, "dopants": {"Dy": {"effective_coordination_number": 5.87, "oxygen_bond_angstrom": 2.316, "share_of_its_oxygens_on_Si": 0.0, "share_of_its_oxygens_on_Hf": 0.5}, "V": {"effective_coordination_number": 4.0, "oxygen_bond_angstrom": 1.729, "share_of_its_oxygens_on_Si": 0.18, "share_of_its_oxygens_on_Hf": 0.36}}, "Si_O_Si_bridges": 46, "oxygens_on_one_Si": 4, "O_O_bonds": 0}, "structure_from_the_learned_potentials": {"cell_angstrom": [10.5, 10.5, 30.0], "elements": "O O O Si O Si O Si O O O Si Si O Si O Si O O Si O O O Si Si O O O Si Si O Si O Si O Si O Si O Si O O Si O Si O O O O Si O O O O O O O O O O Si O Si O Si O O O O O Si O O O O O Hf O Hf Hf Hf Hf O O O O Hf O O Hf O O Hf O O Hf O O Hf O O O Hf O O O O Hf O Hf Hf O O O Hf O Hf O Hf O Hf O O Hf O O O O O O O O O O Hf Hf O Hf O Hf O O Hf O O O O O O O O O V O O O V O O O O V Dy V V Dy V O O O", "tags": "00010110010111000001011011011100011010101001101101001010110000110101000111112111221121212222221222112111212122122211121211122221211211212212211211111111111111111111111111", "positions_angstrom": [[5.747, 2.725, 7.73], [1.735, 3.892, 5.761], [0.318, 4.396, 7.908], [6.256, 3.068, 9.222], [6.294, 5.914, 7.59], [4.551, 3.399, 11.72], [1.387, 3.692, 10.1], [0.259, 4.372, 6.281], [9.318, 0.576, 5.5], [9.021, 5.427, 13.127], [5.131, 6.697, 5.494], [9.838, 8.559, 11.376], [0.634, 4.95, 9.393], [0.428, 2.096, 12.098], [8.843, 1.992, 6.16], [10.344, 5.91, 5.877], [7.461, 5.685, 8.692], [9.013, 8.357, 6.14], [1.593, 8.544, 7.864], [6.734, 7.868, 10.822], [6.5, 4.325, 5.539], [5.673, 8.807, 9.948], [10.2, 9.951, 12.146], [5.953, 2.95, 6.141], [1.577, 7.929, 9.35], [1.43, 6.223, 16.145], [3.918, 0.04, 8.727], [9.925, 5.332, 10.464], [10.215, 5.683, 12.062], [4.264, 8.939, 9.116], [9.634, 3.344, 5.67], [9.035, 6.769, 6.342], [1.346, 0.962, 8.532], [1.452, 3.32, 11.685], [5.56, 2.204, 12.298], [6.416, 5.857, 5.961], [0.244, 8.52, 10.032], [2.049, 9.017, 6.381], [6.922, 1.868, 10.094], [10.226, 0.905, 8.563], [7.055, 6.498, 10.008], [4.352, 7.884, 7.833], [3.193, 3.701, 6.49], [1.533, 6.302, 9.294], [7.98, 4.267, 13.477], [0.735, 9.336, 5.524], [2.986, 8.429, 9.999], [7.636, 3.629, 12.04], [9.304, 1.963, 7.729], [7.091, 2.131, 11.691], [8.743, 6.346, 7.914], [9.842, 10.011, 7.836], [0.956, 4.686, 12.459], [4.4, 3.028, 5.576], [8.224, 8.538, 11.066], [3.531, 5.275, 6.97], [4.996, 3.585, 10.134], [3.003, 2.927, 11.957], [7.236, 1.981, 5.825], [2.794, 10.474, 6.489], [9.833, 9.723, 6.236], [7.792, 6.409, 5.386], [9.821, 0.956, 11.684], [8.668, 3.146, 14.466], [3.943, 6.858, 6.597], [9.739, 0.998, 10.076], [7.516, 4.09, 9.009], [10.394, 7.282, 12.218], [2.828, 7.73, 5.783], [3.059, 2.506, 7.612], [2.815, 0.906, 7.841], [8.286, 1.182, 12.241], [2.381, 0.251, 20.484], [4.028, 8.09, 19.148], [4.033, 3.913, 15.269], [2.78, 8.574, 16.97], [0.529, 5.616, 24.183], [9.61, 1.902, 17.36], [9.182, 3.935, 19.097], [0.504, 1.406, 20.499], [2.28, 8.28, 23.078], [7.528, 5.617, 24.183], [7.56, 5.237, 18.923], [1.796, 0.748, 16.847], [7.529, 6.869, 22.6], [5.679, 0.206, 20.564], [9.278, 8.28, 23.081], [5.729, 2.782, 20.895], [7.526, 4.145, 22.796], [5.775, 3.029, 23.085], [0.527, 9.395, 22.796], [9.277, 4.469, 24.61], [7.53, 0.364, 24.189], [7.526, 1.618, 22.608], [2.34, 4.015, 17.281], [0.528, 0.363, 24.19], [5.783, 9.717, 24.611], [2.278, 4.466, 24.613], [2.321, 4.062, 19.403], [2.385, 2.742, 20.986], [7.531, 9.398, 22.792], [5.78, 5.495, 20.66], [7.602, 6.592, 20.466], [5.886, 2.561, 16.339], [5.773, 1.661, 24.562], [5.86, 8.0, 20.917], [2.276, 6.909, 24.551], [0.525, 6.672, 20.47], [5.778, 6.912, 24.553], [4.027, 5.616, 24.181], [5.83, 4.174, 19.13], [4.025, 4.143, 22.793], [9.276, 9.715, 24.614], [9.28, 1.659, 24.562], [2.224, 9.202, 19.164], [9.298, 7.988, 20.916], [5.938, 9.164, 19.178], [2.276, 1.656, 24.564], [9.254, 9.307, 19.193], [5.776, 4.471, 24.607], [4.077, 1.432, 20.471], [4.022, 2.754, 18.866], [4.098, 0.059, 18.37], [2.276, 3.026, 23.088], [0.528, 6.868, 22.598], [4.028, 6.869, 22.598], [2.281, 9.714, 24.609], [7.447, 2.782, 18.98], [9.28, 6.91, 24.555], [7.6, 7.962, 18.981], [9.588, 4.314, 16.998], [0.528, 1.616, 22.606], [2.232, 5.521, 20.799], [2.241, 8.06, 20.921], [9.276, 3.028, 23.087], [4.037, 6.659, 20.537], [4.025, 1.617, 22.606], [5.781, 8.28, 23.079], [9.212, 2.724, 20.891], [4.03, 0.364, 24.189], [4.033, 9.396, 22.795], [9.273, 0.224, 20.695], [7.502, 1.372, 20.437], [0.528, 4.143, 22.796], [4.754, 4.82, 12.449], [6.055, 7.453, 12.233], [5.53, 8.708, 17.065], [6.726, 4.709, 14.378], [4.196, 0.255, 15.593], [5.611, 5.05, 17.096], [0.476, 0.097, 18.886], [0.592, 2.929, 19.208], [0.864, 4.881, 16.872], [0.761, 3.61, 15.377], [10.296, 1.176, 15.21], [3.336, 7.113, 12.48], [9.828, 2.771, 15.676], [3.931, 5.377, 18.918], [4.589, 6.68, 14.76], [9.734, 9.562, 17.051], [7.531, 10.466, 18.902], [4.688, 6.53, 13.024], [3.742, 6.426, 16.694], [5.657, 4.054, 15.673], [0.095, 0.498, 16.918], [3.552, 2.143, 16.631], [4.138, 9.648, 16.828], [9.399, 5.431, 20.544], [0.542, 8.065, 19.002], [0.73, 5.386, 18.66]]}, "structure_after_r2SCAN": {"cell_angstrom": [10.5, 10.5, 30.0], "elements": "O O O Si O Si O Si O O O Si Si O Si O Si O O Si O O O Si Si O O O Si Si O Si O Si O Si O Si O Si O O Si O Si O O O O Si O O O O O O O O O O Si O Si O Si O O O O O Si O O O O O Hf O Hf Hf Hf Hf O O O O Hf O O Hf O O Hf O O Hf O O Hf O O O Hf O O O O Hf O Hf Hf O O O Hf O Hf O Hf O Hf O O Hf O O O O O O O O O O Hf Hf O Hf O Hf O O Hf O O O O O O O O O V O O O V O O O O V Dy V V Dy V O O O", "tags": "00010110010111000001011011011100011010101001101101001010110000110101000111112111221121212222221222112111212122122211121211122221211211212212211211111111111111111111111111", "positions_angstrom": [[5.747, 2.725, 7.73], [1.735, 3.892, 5.761], [0.318, 4.396, 7.908], [6.268, 3.058, 9.208], [6.294, 5.914, 7.59], [4.574, 3.369, 11.693], [1.41, 3.679, 10.085], [0.259, 4.372, 6.281], [9.318, 0.576, 5.5], [9.109, 5.387, 13.084], [5.131, 6.697, 5.494], [9.869, 8.559, 11.367], [0.674, 4.947, 9.377], [0.429, 2.109, 12.091], [8.843, 1.992, 6.16], [10.344, 5.91, 5.877], [7.461, 5.685, 8.692], [9.013, 8.357, 6.14], [1.593, 8.544, 7.864], [6.765, 7.887, 10.786], [6.5, 4.325, 5.539], [5.71, 8.823, 9.916], [10.242, 9.945, 12.142], [5.953, 2.95, 6.141], [1.609, 7.922, 9.342], [1.667, 6.02, 15.964], [3.918, 0.04, 8.727], [9.971, 5.344, 10.446], [10.293, 5.692, 12.028], [4.284, 8.945, 9.104], [9.634, 3.344, 5.67], [9.035, 6.769, 6.342], [1.346, 0.962, 8.532], [1.48, 3.31, 11.665], [5.605, 2.203, 12.288], [6.416, 5.857, 5.961], [0.276, 8.506, 10.03], [2.049, 9.017, 6.381], [6.919, 1.832, 10.057], [10.226, 0.905, 8.563], [7.067, 6.5, 10.007], [4.352, 7.884, 7.833], [3.193, 3.701, 6.49], [1.582, 6.293, 9.285], [8.134, 4.173, 13.384], [0.735, 9.336, 5.524], [3.014, 8.425, 9.994], [7.739, 3.566, 11.951], [9.304, 1.963, 7.729], [7.121, 2.085, 11.647], [8.743, 6.346, 7.914], [9.842, 10.011, 7.836], [1.036, 4.702, 12.428], [4.4, 3.028, 5.576], [8.253, 8.542, 11.056], [3.531, 5.275, 6.97], [5.0, 3.556, 10.117], [3.03, 2.899, 11.952], [7.236, 1.981, 5.825], [2.794, 10.474, 6.489], [9.833, 9.723, 6.236], [7.792, 6.409, 5.386], [9.838, 0.944, 11.678], [8.834, 3.045, 14.358], [3.943, 6.858, 6.597], [9.746, 0.992, 10.077], [7.516, 4.09, 9.009], [10.424, 7.29, 12.22], [2.828, 7.73, 5.783], [3.059, 2.506, 7.612], [2.815, 0.906, 7.841], [8.289, 1.119, 12.22], [2.738, 0.059, 20.232], [4.372, 7.883, 18.871], [4.277, 3.789, 15.169], [3.072, 8.399, 16.767], [0.874, 5.425, 23.946], [9.928, 1.689, 17.127], [9.509, 3.756, 18.924], [0.851, 1.185, 20.252], [2.625, 8.089, 22.841], [7.873, 5.426, 23.946], [7.889, 5.04, 18.717], [2.052, 0.572, 16.526], [7.874, 6.678, 22.362], [5.997, 0.021, 20.279], [9.623, 8.089, 22.844], [6.059, 2.598, 20.66], [7.871, 3.954, 22.558], [6.12, 2.838, 22.848], [0.872, 9.204, 22.558], [9.622, 4.278, 24.373], [7.874, 0.173, 23.952], [7.871, 1.427, 22.37], [2.609, 3.814, 17.075], [0.873, 0.172, 23.952], [6.128, 9.526, 24.373], [2.623, 4.276, 24.375], [2.626, 3.871, 19.196], [2.72, 2.551, 20.755], [7.876, 9.207, 22.554], [6.1, 5.315, 20.428], [7.927, 6.41, 20.235], [6.138, 2.42, 16.231], [6.118, 1.47, 24.324], [6.192, 7.82, 20.668], [2.621, 6.718, 24.313], [0.853, 6.482, 20.248], [6.123, 6.721, 24.315], [4.372, 5.426, 23.944], [6.158, 3.983, 18.92], [4.37, 3.952, 22.555], [9.621, 9.524, 24.376], [9.624, 1.468, 24.324], [2.538, 9.017, 18.892], [9.636, 7.806, 20.678], [6.289, 8.969, 18.909], [2.62, 1.466, 24.326], [9.599, 9.109, 18.933], [6.12, 4.28, 24.37], [4.409, 1.25, 20.242], [4.328, 2.563, 18.634], [4.377, -0.091, 18.062], [2.621, 2.835, 22.85], [0.873, 6.677, 22.36], [4.373, 6.678, 22.36], [2.625, 9.524, 24.371], [7.784, 2.588, 18.76], [9.625, 6.719, 24.318], [7.94, 7.764, 18.737], [9.866, 4.116, 16.816], [0.873, 1.426, 22.368], [2.547, 5.33, 20.598], [2.586, 7.875, 20.668], [9.621, 2.838, 22.849], [4.356, 6.485, 20.302], [4.37, 1.427, 22.368], [6.126, 8.089, 22.841], [9.547, 2.526, 20.666], [4.375, 0.173, 23.951], [4.378, 9.206, 22.557], [9.618, 0.032, 20.439], [7.838, 1.168, 20.194], [0.873, 3.952, 22.558], [4.803, 4.801, 12.4], [6.067, 7.467, 12.189], [5.888, 8.58, 16.825], [6.864, 4.62, 14.256], [4.501, 0.061, 15.339], [5.901, 4.958, 16.95], [0.84, -0.114, 18.638], [0.913, 2.708, 18.979], [1.128, 4.664, 16.681], [1.007, 3.4, 15.182], [10.454, 0.972, 14.941], [3.362, 7.085, 12.438], [10.064, 2.59, 15.485], [4.219, 5.172, 18.731], [4.72, 6.627, 14.673], [10.046, 9.338, 16.827], [7.874, 10.27, 18.661], [4.735, 6.506, 12.942], [3.941, 6.246, 16.583], [5.898, 3.924, 15.57], [0.367, 0.29, 16.584], [3.848, 1.931, 16.431], [4.458, 9.459, 16.57], [9.72, 5.247, 20.358], [0.882, 7.849, 18.754], [1.02, 5.178, 18.472]]}, "notes_on_the_results": {"known_limit": "Where our DFT code holds a lanthanide's 4f shell in the core, it uses pslibrary's PAW files with an added f projector. That projector was set by agreement with VASP, so a repeat in VASP isn't wholly independent. "}, "run_times": ["melt and quench of 2 cells with the learned potential PET-MAD, 64 runs (170 atoms): 2,067 to 5,485 s each on 4 vCPUs (AMD EPYC, Intel Xeon).", "r²SCAN relaxation in our DFT code, 127 runs (170 atoms): 118 to 1,572 s each on 16 vCPUs (AMD EPYC, Intel Xeon).", "HSE06 single point in our DFT code, 4 runs (170 atoms): 917 to 1,765 s each on 16 vCPUs (AMD EPYC, Intel Xeon)."]}